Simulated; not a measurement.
{"formula": "Ac2BiH3", "space_group": "C2/m", "property": "Bader charges", "method": {"name": "r²SCAN, with Bader's analysis of the density", "program": "our DFT code", "known_error": "In our tests on over 100 crystals, our DFT code's and VASP's mean charges of an element differed by 0.01 e in the median, and by about 0.3 e at most, in perchlorates, where our DFT code's match a calculation with all the electrons."}, "notes": ["Sites are numbered by element in the order of the structure's list, and are given only where an element's atoms differ by 0.05 e or more.", "A Bader charge is not an oxidation state: in a salt it's usually smaller, and in an alloy it also counts how the atoms share the space.", "Our own script averages the atoms' charges, and gives any maximum of the density on a bond between two like atoms of a non-metal or metalloid to those atoms.", "The values leave out spin–orbit coupling.", "The remaining notes are on the crystal's structure and ground state.", "Without spin–orbit coupling, the gap in r²SCAN of a compound of Pb, Bi or Po can be far wider than the real one, as it is in PbTe and Bi₂Te₃.", "With spin–orbit coupling a gap in r²SCAN is usually too narrow, so it needn't be nearer the real one than the gap without."], "values": {"mean_charges_e": {"Ac": 1.86, "Bi": -1.62, "H": -0.7}, "charges_of_unlike_sites_e": {"Ac1": 1.83, "Ac2": 1.89}, "mean_basin_volumes_Å3": {"Ac": 26.2, "Bi": 46.5, "H": 10.5}}, "structure": {"cell": {"a": 16.683, "b": 4.363, "c": 7.901, "beta": 114.81}, "sites": [["Ac", "4i", 0.0276, 0, 0.2652], ["Ac", "4i", 0.2961, 0, 0.3107], ["Bi", "4i", 0.3681, 0, 0.9513], ["H", "4i", 0.0946, 0, 0.6202], ["H", "4i", 0.193, 0, 0.4776], ["H", "4i", 0.4371, 0, 0.5819]], "relaxed_in": "r²SCAN", "starting_structure": "a calculated one from the Alexandria database"}, "ground_state": {"method": "r²SCAN", "program": "our DFT code", "energy_above_hull_meV_per_atom": 21, "magnetic_order": "none"}, "run_times": {"this_property": ["Our DFT code, r²SCAN single point with Bader charges (12 atoms, 160 k-points): 51 s on 4 vCPUs (Intel Xeon)."]}}